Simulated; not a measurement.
{"molecule": "InMe2(iPr-amd)", "what": "The cross section and rate for the ionisation of (N,N'-diisopropylacetamidinato)dimethylindium by electrons, with its polarisability, in the gas", "formula": "C10H23InN2", "ligands": {"Me": "methyl", "iPr-amd": "N,N'-diisopropylacetamidinato"}, "about": "Each species is calculated as one molecule in vacuum, in its lowest form found. Molecules are chosen to fill series, and some have never been made.", "series": ["The ions of MMe2(iPr-amd), in the gas", "The ions of InMe2X, in the gas"], "method": {"structure": "The lowest form found of the neutral, a singlet, from starts that the learned potential OrbMol-v2 proposed. It was relaxed in ωB97X-D3(BJ), in PySCF.", "cross_section": "The binary-encounter-Bethe (BEB) model of Kim and Rudd (Phys. Rev. A 50, 3954), a formula with no fitted constant, on the binding and kinetic energies of Hartree–Fock orbitals from PySCF 2.15.1. Those are in def2-TZVP. The level with the largest share (100%) of the orbital that ωB97X-D3(BJ)'s ion lacks is moved to ωB97M-V's vertical ionisation energy, as is any that lies above that, and the others keep Hartree–Fock's energies, which are often too deep. The rates depend strongly on those levels, so they're rougher than the peak. It's the total over all the ions that a collision gives, but leaves out excitation followed by autoionisation. Orbitals of like energies are listed together. Atoms beyond Ne have that basis uncontracted, and SBKJC core potentials, after Huo and Kim (Chem. Phys. Lett. 319, 576). Ionisation from those cores is left out.", "on_G₀W₀'s_levels": "The same sum, on ωB97X-D3(BJ)'s orbitals in that basis, with their binding energies from PySCF's G₀W₀ (density-fitted, by analytic continuation), and with no level moved. Each estimates a band of the photoelectron spectrum, without spin–orbit coupling, though beyond about 20 eV a real band often breaks up into satellites. Levels that DFT puts deeper than 40 eV only keep DFT's energies, and are marked so. A level's make-up is Löwdin's, in the free atoms' orbitals.", "dipole_and_polarisability": "ωB97M-V without its VV10 term, in PySCF, with all electrons in x2c-TZVPPall and diffuse functions. The polarisability is the electronic part alone, from the dipole in small static fields."}, "checks_against_measurements": ["On 13 measured peak cross sections of main-group molecules (etchants, CO2 and halides of Si, Ga, Ge and Sn), BEB on Hartree–Fock's levels is off by a mean of 1.54 Å² (20.6%), and it misses the limits that were set beforehand (20% in values, 50% in their differences, and 85% of those with the right sign). Its mean signed error is -9.8%, and its largest is 3.71 Å². Its differences between related molecules are 38% off, and 10 of the 11 that are clearly not zero have the right sign. On those 13, BEB on G₀W₀'s levels is off by 22.7%, and misses the limits too. On 7 more (alcohols, oxides of nitrogen and C2H2), which are too few to judge, the two are off by 12.5% and 20.6%, or 16.1% and 19.5% with a rough value for SiMe4.", "The rates, and the cross sections away from the peak, aren't checked.", "On 240 measured photoelectron bands up to 20 eV, of 50 small closed-shell molecules with no metal (matched in order), G₀W₀ is off by a mean of 0.24 eV (1.6%) and at most 1.0 eV, which passes the limit of 3% that was set beforehand. On 58 measured first bands of closed shells, many with heavy atoms, G₀W₀ is off by a mean of 0.15 eV (1.3%) and at most 0.5 eV, which passes the limit of 3% that was set beforehand. Radicals' aren't checked.", "On 16 measured polarisabilities (of hydrides, halides, three metallocenes and OsO4), ωB97M-V is off by a mean of 0.31 Å³ (3.6%), which passes the limit of 6% that was set beforehand, as do its trends. It had no case like this one, so this counts as unchecked."], "vertical_ionisation_energy_eV": {"ωB97M-V": 7.37, "PBE0-D3(BJ)": 7.19, "r²SCAN-D4": 7.14, "B2GP-PLYP-D3(BJ)": 7.43}, "Hartree–Fock_orbitals_[binding_eV,kinetic_eV,electrons]": [[8.6, 46.2, 2, "moved to the ionisation energy"], [9.4, 32.1, 2], [10.2, 40.3, 2], [11.4, 45.2, 2], [12.2, 36.2, 2], [12.9, 30.0, 2], [13.1, 37.0, 2], [13.3, 31.9, 2], [13.6, 31.8, 4], [13.9, 35.2, 2], [14.1, 25.7, 8], [14.5, 29.1, 4], [14.6, 27.1, 2], [15.1, 29.0, 2], [15.6, 28.3, 4], [16.4, 27.9, 4], [16.8, 27.4, 2], [17.8, 33.3, 2], [18.4, 30.9, 2], [19.5, 36.2, 2], [21.0, 39.0, 2], [22.7, 40.5, 2], [23.9, 42.4, 4], [25.3, 35.1, 4], [26.4, 98.6, 4], [26.6, 117.0, 4], [26.9, 104.7, 2], [27.3, 62.6, 4], [28.9, 38.4, 2], [31.7, 47.1, 2], [34.4, 48.4, 2], [96.0, 89.6, 6], [143.2, 59.7, 2], [305.6, 435.9, 20], [422.3, 601.8, 4]], "BEB_cross_section_Å²": {"8 eV": 0.131, "10 eV": 0.654, "12 eV": 1.6, "15 eV": 4.17, "20 eV": 11.4, "30 eV": 22.3, "50 eV": 31.8, "70 eV": 34.0, "100 eV": 33.4, "200 eV": 26.8, "500 eV": 15.9, "1000 eV": 9.72}, "its_peak": {"eV": 76, "Å²": 34.1}, "BEB_rate_coefficient_for_Maxwellian_electrons_m³_per_s": {"kT = 2 eV": {"value": 1e-15, "with_the_methods'_highest_and_lowest_ionisation_energies": [9.9e-16, 1.1e-15]}, "kT = 3 eV": {"value": 6.9e-15, "with_the_methods'_highest_and_lowest_ionisation_energies": [6.8e-15, 7.2e-15]}, "kT = 5 eV": {"value": 4.3e-14, "with_the_methods'_highest_and_lowest_ionisation_energies": [4.2e-14, 4.4e-14]}, "kT = 10 eV": {"value": 2.2e-13, "with_the_methods'_highest_and_lowest_ionisation_energies": [2.2e-13, 2.3e-13]}}, "on_G₀W₀'s_levels": {"G₀W₀_levels_[binding_eV,kinetic_eV,electrons,make-up]": [[7.7, 48.4, 2, "85% N 2p"], [8.9, 33.4, 2, "78% C 2p"], [9.2, 43.0, 2, "40% C 2p, 36% N 2p"], [10.1, 47.3, 2, "54% N 2p"], [11.2, 36.6, 2, "61% C 2p, 20% N 2p"], [12.1, 37.4, 2, "61% C 2p, 25% H 1s"], [12.2, 31.1, 2, "61% C 2p, 28% H 1s"], [12.6, 32.2, 6, "54% C 2p, 26% H 1s"], [12.8, 36.1, 2, "48% C 2p, 31% H 1s"], [13.3, 26.4, 8, "58% C 2p, 38% H 1s"], [13.6, 32.5, 2, "53% C 2p, 32% H 1s"], [13.7, 27.5, 4, "59% C 2p, 36% H 1s"], [14.0, 29.7, 2, "64% C 2p, 31% H 1s"], [14.3, 29.9, 2, "67% C 2p, 24% H 1s"], [14.6, 28.4, 2, "61% C 2p, 32% H 1s"], [15.2, 28.4, 6, "63% C 2p, 23% H 1s"], [16.0, 34.2, 2, "57% C 2p"], [16.7, 31.0, 2, "56% C 2p, 22% N 2p"], [17.3, 35.7, 2, "44% C 2p"], [18.7, 40.3, 2, "31% C 2p, 28% H 1s"], [20.1, 42.4, 2, "30% C 2s, 22% H 1s"], [21.0, 48.3, 4, "42% C 2s, 34% H 1s"], [22.3, 36.7, 4, "48% C 2s, 33% H 1s"], [22.9, 120.1, 2, "99% In 4d"], [23.0, 105.8, 8, "82% In 4d"], [23.5, 46.3, 2, "38% C 2s, 23% H 1s"], [23.6, 51.8, 2, "34% C 2s"], [24.9, 39.2, 2, "58% C 2s"], [26.7, 47.1, 2, "33% N 2s, 30% C 2s"], [28.8, 49.0, 2, "39% N 2s, 34% C 2s"], [83.8, 89.8, 6, "100% In 4p", "DFT's"], [127.0, 60.5, 2, "99% In 4s", "DFT's"], [279.6, 435.5, 20, "99% C 1s", "DFT's"], [391.3, 601.3, 4, "100% N 1s", "DFT's"]], "BEB_cross_section_Å²": {"8 eV": 0.0594, "10 eV": 0.738, "12 eV": 1.98, "15 eV": 5.87, "20 eV": 14.4, "30 eV": 26.8, "50 eV": 36.8, "70 eV": 38.9, "100 eV": 37.8, "200 eV": 30.0, "500 eV": 17.7, "1000 eV": 10.8}, "its_peak": {"eV": 74, "Å²": 38.9}, "BEB_rate_coefficient_for_Maxwellian_electrons_m³_per_s": {"kT = 2 eV": 1.2e-15, "kT = 3 eV": 8.7e-15, "kT = 5 eV": 5.4e-14, "kT = 10 eV": 2.7e-13}, "agreement": "Its first level, at 7.67 eV, is 4% above ωB97M-V's vertical ionisation energy. Its peak is 14% above that on Hartree–Fock's levels, and its rate at kT = 3 eV is 27% above theirs."}, "in_ωB97M-V": {"dipole_moment_D": 2.42, "mean_polarisability_Å³": 26.4}, "atoms_in_ωB97X-D3(BJ)_Å": "In 0.000 0.000 0.000; C 1.981 -0.381 -0.729; H 2.324 -1.362 -0.368; H 2.692 0.385 -0.382; H 2.007 -0.388 -1.831; C -1.277 1.706 -0.244; H -0.828 2.609 0.200; H -2.240 1.518 0.253; H -1.469 1.917 -1.307; C -1.379 -0.033 3.997; C -0.144 -0.701 3.381; C 1.095 0.181 3.533; N -0.336 -0.963 1.968; C -1.048 -1.954 1.451; C -1.668 -3.067 2.261; N -1.179 -1.870 0.134; C -1.796 -2.878 -0.706; C -2.431 -2.179 -1.909; C -0.769 -3.924 -1.154; H -1.225 0.190 5.065; H -1.594 0.912 3.471; H -2.267 -0.678 3.905; H 0.050 -1.647 3.922; H 1.307 0.398 4.591; H 1.976 -0.310 3.091; H 0.941 1.141 3.012; H -1.390 -4.046 1.845; H -1.356 -3.032 3.311; H -2.765 -2.990 2.222; H -2.602 -3.393 -0.151; H -1.656 -1.648 -2.488; H -3.176 -1.439 -1.580; H -2.922 -2.901 -2.580; H -0.318 -4.434 -0.288; H -1.227 -4.687 -1.804; H 0.045 -3.433 -1.712", "run_times": ["ωB97X-D3(BJ) relaxations of a neutral species, with its vibrations, and its single points in four functionals and with spin–orbit coupling, and its ions at that structure, its Hartree–Fock orbitals and its dipole in small fields, in PySCF (36 atoms): 2,392 s on 16 vCPUs (AMD EPYC).", "ωB97X-D3(BJ) single points of a neutral and its cation, with the neutral's Hartree–Fock orbitals and G0W0 levels, in PySCF (36 atoms): 845 s on 32 vCPUs (AMD EPYC)."]}